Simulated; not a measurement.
{"formula": "FeNb4V3Se20", "space_group": "Pm", "property": "relaxed structure and formation energy", "method": {"name": "r²SCAN+rVV10", "program": "dft", "known_error": "On layered crystals in our tests, it missed measured formation enthalpies by 0.08 eV per atom and volumes by 1.9% on average. Its competing phases and elements may have used any of our builds. Put on one zero, their energies agreed within 0.13 meV per atom in nine of ten, but about one magnetic run in fifty ended in another state."}, "notes": ["The hull is built from a list of measured and predicted phases of these elements, in the same method. Most of those were relaxed by a learned potential and then loosely by DFT, which in a few left the potential's cell as it was.", "In our tests the cohesive energies of 22 transition metals missed by 0.4 eV per atom on average, and a compound carries its elements' errors in proportion.", "The states at the Fermi level are averaged over about 0.1 eV.", "A label such as Nb1 counts that element's sites, in the structure's order.", "Our list of phases has no other structure of this formula, so none was compared.", "Without a U, r²SCAN+rVV10 can turn an insulating sulfide or selenide with moments into a metal, as r²SCAN did GaV₄S₈ in our tests, though most such metals had no gap in HSE06 either.", "r²SCAN+rVV10 can give a metal moments that are too large, or that the real one lacks, and can choose the wrong order."], "caution": "Some of these results are doubtful; see the notes after them.", "structure": {"cell": {"a": 9.197, "b": 3.5, "c": 18.857, "beta": 90.77}, "sites": [["Fe", "1a", 0.0022, 0, 0.0076], ["Nb", "1a", 0.0097, 0, 0.7304], ["Nb", "1a", 0.5097, 0, 0.2309], ["Nb", "1b", 0.1898, 0.5, 0.3679], ["Nb", "1b", 0.6947, 0.5, 0.8677], ["V", "1a", 0.4889, 0, 0.5019], ["V", "1b", 0.2038, 0.5, 0.0996], ["V", "1b", 0.711, 0.5, 0.5967], ["Se", "1a", 0.0161, 0, 0.3032], ["Se", "1a", 0.0249, 0, 0.1355], ["Se", "1a", 0.014, 0, 0.4288], ["Se", "1a", 0.4071, 0, 0.0947], ["Se", "1a", 0.4045, 0, 0.3677], ["Se", "1a", 0.5171, 0, 0.8052], ["Se", "1a", 0.5221, 0, 0.9304], ["Se", "1a", 0.526, 0, 0.6297], ["Se", "1a", 0.91, 0, 0.5936], ["Se", "1a", 0.9081, 0, 0.8662], ["Se", "1b", 0.1753, 0.5, 0.9704], ["Se", "1b", 0.188, 0.5, 0.6709], ["Se", "1b", 0.1825, 0.5, 0.7958], ["Se", "1b", 0.2955, 0.5, 0.2321], ["Se", "1b", 0.2897, 0.5, 0.5051], ["Se", "1b", 0.6742, 0.5, 0.469], ["Se", "1b", 0.6862, 0.5, 0.1698], ["Se", "1b", 0.6839, 0.5, 0.2949], ["Se", "1b", 0.7957, 0.5, 0.7309], ["Se", "1b", 0.799, 0.5, 0.0045]], "relaxed_in": "r²SCAN+rVV10", "before_relaxation": {"source": "a calculated one from the Materials Project", "space_group": "Pm", "cell": {"a": 9.477, "b": 3.492, "c": 18.777, "beta": 93.44}, "sites": [["Fe", "1a", 0, 0, 0], ["Nb", "1a", 0.0077, 0, 0.7332], ["Nb", "1a", 0.5024, 0, 0.2301], ["Nb", "1b", 0.1939, 0.5, 0.3664], ["Nb", "1b", 0.6987, 0.5, 0.8702], ["V", "1a", 0.4922, 0, 0.5014], ["V", "1b", 0.1889, 0.5, 0.0908], ["V", "1b", 0.7083, 0.5, 0.598], ["Se", "1a", 0.0176, 0, 0.3013], ["Se", "1a", 0.0217, 0, 0.1255], ["Se", "1a", 0.0228, 0, 0.4271], ["Se", "1a", 0.3906, 0, 0.0924], ["Se", "1a", 0.4045, 0, 0.3663], ["Se", "1a", 0.522, 0, 0.8048], ["Se", "1a", 0.5275, 0, 0.9311], ["Se", "1a", 0.5296, 0, 0.6302], ["Se", "1a", 0.9023, 0, 0.5946], ["Se", "1a", 0.9087, 0, 0.8733], ["Se", "1b", 0.1589, 0.5, 0.9665], ["Se", "1b", 0.176, 0.5, 0.6714], ["Se", "1b", 0.1847, 0.5, 0.7979], ["Se", "1b", 0.2908, 0.5, 0.2283], ["Se", "1b", 0.2981, 0.5, 0.5046], ["Se", "1b", 0.6705, 0.5, 0.4692], ["Se", "1b", 0.6744, 0.5, 0.1698], ["Se", "1b", 0.6808, 0.5, 0.2955], ["Se", "1b", 0.7978, 0.5, 0.7344], ["Se", "1b", 0.821, 0.5, 0.0058]]}}, "values": {"formation_energy_eV_per_atom": -0.77, "energy_above_hull_meV_per_atom": 5, "cohesive_energy_eV_per_atom": 4.37, "band_gap_eV": 0.0, "states_at_fermi_level_per_eV_per_atom": 0.32, "unenhanced_sommerfeld_coefficient_mJ_per_K2_per_mol_of_atoms": 0.74, "density_g_per_cm3": 5.91, "volume_Å3_per_atom": 21.67, "magnetic_order": "ferrimagnetic", "kind_of_order_is_decided_in_this_method": false, "net_moment_μB_per_formula_unit": 5.59, "dimensions_of_bonding": 2, "is_polar": true, "nearest_neighbours_Å": {"Se–Se": 2.36, "Fe–Se": 2.42, "V–Se": 2.43, "Nb–Se": 2.63}, "neighbours": {"Fe": "6 Se at 2.42 to 2.79 Å and 2 V at 3.07 Å [FeSe₆ octahedron, uneven bonds, angles 76 to 104°]", "Nb1, Nb2, Nb3 and Nb4": "8 Se at 2.63 to 2.77 Å", "V1 and V3": "6 Se at 2.43 to 2.64 Å and 2 V at 3.21 Å [VSe₆ octahedron, angles 80 to 99°]", "V2": "6 Se at 2.45 to 2.63 Å and 2 Fe at 3.07 Å [VSe₆ octahedron, angles 79 to 102°]", "Se1, Se3, Se6, Se7, Se12, Se13, Se17 and Se18": "1 Se at 2.36 to 2.37 Å and 2 Nb at 2.65 to 2.66 Å", "Se2": "1 Fe at 2.42 Å and 2 V at 2.50 Å", "Se4, Se9 and Se15": "2 V at 2.53 to 2.56 Å and 1 Nb at 2.72 to 2.73 Å", "Se5, Se14 and Se19": "1 V at 2.63 to 2.64 Å and 3 Nb at 2.63 to 2.77 Å", "Se8 and Se16": "3 V at 2.43 to 2.53 Å", "Se10": "3 Nb (2 at 2.63 and 1 at 2.74 Å) and 1 Fe at 2.79 Å", "Se11": "1 V at 2.45 Å and 2 Fe at 2.47 Å", "Se20": "2 Fe at 2.56 Å and 1 Nb at 2.74 Å"}, "shortest_distances_of_other_pairs_Å": {"Fe–Fe": 3.5, "Nb–Nb": 3.5}, "lowest_mixture_of_other_formulas": [{"formula": "NbVSe5", "space_group": "P2_1/m", "share_of_atoms": 0.75, "formation_energy_eV_per_atom": -0.832, "structure_is_by_analogy": true}, {"formula": "NbSe3", "space_group": "P2_1/m", "share_of_atoms": 0.143, "formation_energy_eV_per_atom": -0.801, "structure_is_from": "the Materials Project"}, {"formula": "FeSe2", "space_group": "Pnnm", "share_of_atoms": 0.107, "formation_energy_eV_per_atom": -0.341, "structure_is_from": "the Materials Project"}], "energy_above_that_mixture_meV_per_atom": 5}, "notes_on_the_results": {"notes": ["DFT reaches this structure both by itself and after a learned potential has taken the relaxation's first steps. No distortion of lower symmetry was looked for, except any that an order of spins or orbitals brings, so the crystal may be unstable against one.", "Through its 6 Se, Fe shares edges with 2 Fe, 2 Nb and 2 V, and a corner with 1 Nb. Through its 8 Se, Nb1 shares faces with 2 Nb, edges with 2 Nb and 2 V, and a corner with 1 Fe. Through their 8 Se, Nb2 and Nb3 each share faces with 2 Nb, edges with 2 Nb and 2 V, and a corner with 1 V. Through its 8 Se, Nb4 shares faces with 2 Nb, edges with 2 Fe and 2 Nb, and a corner with 1 V. Through their 6 Se, V1 and V3 each share edges with 2 Nb and 4 V, and a corner with 1 Nb. Through its 6 Se, V2 shares edges with 2 Fe, 2 Nb and 2 V, and a corner with 1 Nb.", "The strongest bonds, judged by their lengths, form layers, and the shortest contact between those is Se–Se at 3.26 Å.", "The formation energy is relative to ferromagnetic bcc Fe, bcc Nb, bcc V and trigonal Se.", "The magnetic order is undecided, since the lowest states are too close to rank with confidence."]}, "run_times": {"relaxation_and_ground_state": ["The learned potential PET-OMat, first guess at the structure, which DFT may not use (28 atoms): 13 s on 4 vCPUs (Intel Xeon).", "r²SCAN+rVV10 single point (28 atoms, 21 k-points, spin-polarised): 1.9 min on 16 vCPUs (AMD EPYC).", "r²SCAN+rVV10 relaxation, 2 runs (28 atoms, spin-polarised): 10 min (30 k-points, 8 steps) and 30 min (72 k-points, 13 steps) on 16 vCPUs (AMD EPYC).", "r²SCAN+rVV10 relaxation, 13 runs (spin-polarised): from 2.0 min (28 atoms, 144 k-points, 2 steps) to 64 min (56 atoms, 36 k-points, 11 steps) on 16 vCPUs, summing to 3.0 h.", "r²SCAN+rVV10 single point (28 atoms, 16 k-points, spin-polarised): 97 s on 4 vCPUs (Intel Xeon 6975P-C).", "r²SCAN+rVV10 single point, 57 runs (light settings): from 29 s (28 atoms, 56 k-points) to 9.2 min (56 atoms, 24 k-points, spin-polarised) on 16 vCPUs, summing to 2.8 h.", "r²SCAN+rVV10 single point with band energies (28 atoms, 144 k-points, bands at 140 k-points, spin-polarised): 3.0 min on 16 vCPUs (AMD EPYC).", "Together these used 106 vCPU-hours."]}}